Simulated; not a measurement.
{"formula": "C10H20CaN2O8S2", "space_group": "P-1", "property": "lattice thermal conductivity", "of": {"temperature_K": 300}, "method": {"name": "the phonons' Boltzmann equation with three-phonon, four-phonon and isotope scattering, and wave-like tunnelling between branches, on forces from r²SCAN+rVV10", "program": "The DFT code, phono3py 4.13 and FourPhonon 1.3, with our own scripts for the force constants", "known_error": "In our tests near 300 K, some in PBEsol, crystals that were too anharmonic for this method or had imaginary modes came out at 0.3 to 4 times the measured value."}, "notes": ["An element's sites are numbered in the order in which the structure lists them.", "Wavevectors q are in the reciprocal axes of the conventional cell.", "The remaining notes are on the crystal's structure and ground state.", "The gap in r²SCAN+rVV10 is typically 20 to 30% too narrow, by our tests."], "caution": "Some of these results are doubtful; see the notes after them.", "values": {"conductivity_W_per_m_K": null}, "structure": {"cell": {"a": 5.472, "b": 7.818, "c": 9.572, "alpha": 72.01, "beta": 84.53, "gamma": 91.06}, "sites": [["Ca", "1a", 0, 0, 0], ["C", "2i", 0.058, 0.5716, 0.1871], ["C", "2i", 0.2073, 0.598, 0.5902], ["C", "2i", 0.2098, 0.7804, 0.4721], ["C", "2i", 0.2825, 0.5694, 0.0859], ["C", "2i", 0.4556, 0.82, 0.3773], ["O", "2i", 0.0767, 0.2974, 0.8369], ["O", "2i", 0.2623, 0.9321, 0.8172], ["O", "2i", 0.3211, 0.0241, 0.1279], ["O", "2i", 0.3928, 0.1645, 0.3152], ["N", "2i", 0.0099, 0.4254, 0.3046], ["H", "2i", 0.0593, 0.7848, 0.4036], ["H", "2i", 0.1196, 0.3196, 0.3125], ["H", "2i", 0.1824, 0.8841, 0.5262], ["H", "2i", 0.2086, 0.4888, 0.5409], ["H", "2i", 0.2309, 0.5944, 0.9742], ["H", "2i", 0.3715, 0.5898, 0.6484], ["H", "2i", 0.371, 0.4422, 0.1211], ["H", "2i", 0.4122, 0.6797, 0.0812], ["H", "2i", 0.3961, 0.1782, 0.5545], ["H", "2i", 0.4954, 0.7239, 0.3171], ["S", "2i", 0.4772, 0.0355, 0.2413]], "relaxed_in": "r²SCAN+rVV10", "starting_structure": "a measured one from the Crystallography Open Database"}, "ground_state": {"method": "r²SCAN+rVV10", "program": "dft", "energy_above_hull_meV_per_atom": 114, "magnetic_order": "none"}, "notes_on_the_results": {"notes": ["The conductivity isn't settled, since the calculation gives its phonons a mean width of 52.2% of their frequencies, counting none as over 100%, which is too wide for the method, whose limit is 8%. That width may be the method's error, since the crystal has stiff bonds, with phonons up to 3423 cm⁻¹, and where such bonds swing, as in a molecular ion, this method can overstate four-phonon scattering. Without four-phonon scattering, whose calculated rates are unsure once they are so high, the mean width would be 4.4%. The fitted force constants give no imaginary phonon.", "Much of the heat would pass by tunnelling between modes, which this method overestimates in a crystal of weakly bound layers, chains or molecules. The solution itself came to 2.99 W/(m K), as a mean over directions. That and the figures below may be far off, and count as no values. In our tests, crystals that were too anharmonic mostly came out at 0.4 to 0.9 times their measured conductivities, but CuI at 4 times. The force constants were fitted to the forces in 142 randomly displaced supercells, with Born charges found by perturbation theory with r²SCAN.", "By direction, the solution came to 2.83 W/(m K) along a, 3.40 along b and 3.09 along c, and its principal values are 2.00, 3.24 and 3.72. The lowest lies 42° from the normal to b and c. The lowest isn't settled, since much of it is tunnelling between modes, which this method overestimates across weakly bound layers or chains.", "The heat capacity is 1.79 MJ/(m³ K). In displacements as large as classical thermal motion's, the cubic forces are 13% of the harmonic ones. The strongest bonds set that figure, which says little of a loosely held atom. Over all the modes, most of which carry little heat, the phonons' widths are on average 52.2% of their frequencies, and would be 4.4% without four-phonon scattering. Four-phonon collisions make 72% of the scattering of those that carry the heat.", "Half of the heat is carried by phonons below 39 cm⁻¹, and nine tenths below 277, in a spectrum that reaches 3423 and whose widest gap runs from 1665 to 3012. Half is carried by free paths of over 1.9 nm, in modes that hold 0.42% of the heat capacity. Half is carried by phonons that are faster than 2.8 km/s, and half by those that live longer than 0.63 ps. These medians follow whichever modes still carry the heat, so more scattering can raise them.", "By frequency, in steps of 50 cm⁻¹ from zero, the shares of the heat are 65, 13, 4, 2, 1, 8, 1, 0 and 2%, with 4% above 450. By branch, counted from the lowest at each wavevector, the first 6 carry 25, 35, 13, 1, 0 and 1%, and the other 123 together 25%.", "These are the 8 modes with the largest shares of the heat on this mesh of 105 wavevectors, each with its number of equivalent wavevectors, its frequency, speed and lifetime, and their joint share: branch 2 at q = (1/7, 0, 0), ×2, 27 cm⁻¹, 3.2 km/s, 3.8 ps, 14.8%; branch 3 at q = (1/7, 0, 0), ×2, 40 cm⁻¹, 5.6 km/s, 0.63 ps, 7.4%; branch 1 at q = (1/7, 0, 1/3), ×2, 31 cm⁻¹, 2.9 km/s, 1.7 ps, 6.7%; branch 1 at q = (0, 1/5, 1/3), ×2, 26 cm⁻¹, 2.9 km/s, 1.2 ps, 5.4%; branch 2 at q = (1/7, −1/5, 0), ×2, 37 cm⁻¹, 3.2 km/s, 1.3 ps, 4.6%; branch 3 at q = (0, 1/5, 1/3), ×2, 50 cm⁻¹, 3.8 km/s, 0.45 ps, 3.4%; branch 2 at q = (1/7, 1/5, 1/3), ×2, 25 cm⁻¹, 2.0 km/s, 1.6 ps, 2.8%; branch 1 at q = (1/7, 0, 0), ×2, 22 cm⁻¹, 3.3 km/s, 0.58 ps, 2.4%. The modes nearest Γ also stand for the longer waves that the mesh misses, so their shares, and those of the lowest frequencies, depend on the mesh. The four-phonon rates are sampled at random, so the lifetime and share of a mode that is scattered mostly that way can be far off.", "It would be 20% higher without four-phonon scattering, the same with one isotope of each element, and the same by relaxation times. Tunnelling between modes gives 97% of it, or 2.9 W/(m K), which is left out of the shares of the heat above. In grains of 100 nm, whose walls scatter every phonon, it is 2.98 W/(m K), or 100% as much. That includes 2.9 W/(m K) of tunnelling, which was calculated again with the walls' scattering added to the modes' widths. Of the heat in those grains, tunnelling aside, half is carried below 40 cm⁻¹ and nine tenths below 278, and the lowest three branches carry 72%. Tunnelling isn't calculated again for the mean values without four-phonon scattering and with one isotope of each element, but is held at 2.9 W/(m K).", "By the fitted force constants, the lowest optical mode at Γ is 61 cm⁻¹, with 58% of its kinetic energy on O (32% on O3 and 16% on O1) and 25% on C; and the lowest mode of the waves that double the cell, at q = (1/2, 1/2, 0), is 29 cm⁻¹, with 35% of its kinetic energy on C (11% on C4), 32% on O (12% on O4 and 11% on O1) and 11% on Ca. Under 40 cm⁻¹ the fit can be off by tens of cm⁻¹, and can hide a weak instability. A mode can be low because its atoms are heavy, so these shares needn't show which atom is held most loosely.", "At 300 K its phonons are strongly damped. Heat then also shifts their frequencies, which is left out, and can change the value by a third or more. The widths and the four-phonon share may be too high, and the conductivity too low, since the crystal has stiff bonds, with phonons up to 3423 cm⁻¹, and where such bonds swing, as in a molecular ion, this method can overstate four-phonon scattering. Hydrogen's zero-point motion is large, and its effect on the force constants is left out. In our test, r²SCAN gave LiH 1.5 times its measured conductivity, and NaH 3 times a pressed pellet's.", "In its harmonic spectrum, by frozen waves, a mode at Γ or on the zone's boundary is too soft, beside the calculation's noise, to be sure of its frequency or that it's real.", "The remaining notes are on the crystal's structure and ground state.", "Its volume ends 5% smaller than in the measured structure from which it began. The calculation leaves out thermal and zero-point expansion."]}, "run_times": {"this_property": ["Drawing of randomly displaced supercells: 14 s on 4 vCPUs (AMD EPYC).", "r²SCAN+rVV10 single point, 146 runs: from 6 s (129 atoms, 4 k-points) to 52 s (215 atoms, 4 k-points) on 16 vCPUs, summing to 46 min.", "r²SCAN DFPT permittivity and Born charges with their ground state (43 atoms, 30 k-points, further k-points of its own for the field's response): 28 s on 16 vCPUs (Intel Xeon).", "phono3py and FourPhonon, phonon Boltzmann transport with three-phonon scattering and randomly sampled four-phonon processes, after a fit of force constants to given forces (43 atoms, 105 three-phonon q-points): 71 min on 16 vCPUs (AMD EPYC).", "Together these used 32 vCPU-hours."]}}